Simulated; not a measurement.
{"formula": "Y2PdPt5", "space_group": "Pbam", "property": "optical response and colour of a metal", "method": {"name": "r²SCAN", "program": "dft", "known_error": "In our tests on 21 metals, its reflectance near 633 nm missed the measured one by 4 percentage points in the median, but by 19 to 28 in copper, TiN and AuAl₂, and in an earlier test by 38 in VN."}, "notes": ["The spectrum is that of independent particles, without local fields or spin–orbit coupling. The free electrons' damping isn't calculated, but taken as 0.1 eV. The transitions between bands are smeared by 0.1 eV, and their lifetimes, which would smooth peaks and dips, are left out.", "A reflectance is a flat surface's at normal incidence, and the colour is that of its mirror reflection in daylight. They and ε are means over polarisations. The film is free-standing and has that mean ε, and the sunlight is AM1.5G. The sphere is far smaller than the wavelength, and a value for a range is a mean over photon energy.", "The lowest plasmon is taken as the first energy at which ε₁ rises through zero with an ε₂ under 2, or under 5 if that zero is sharp. The strongest peak of energy loss can lie far higher. Over 8 eV ε₁ often grazes zero, so the plasmon can be many eV wide, and another zero could have counted. Its energy hasn't been tested against measurement."], "values": {"unscreened_plasma_energy_of_free_electrons_eV": 4.31, "least_unscreened_plasma_energy_over_polarisations_eV": 4.1, "polarisation_of_plasmon_and_onset": "none, as they are those of the mean ε", "lowest_plasmon_eV": 12.86, "interband_onset_eV": null, "reflectance_percent": {"450 nm": 64, "550 nm": 57, "633 nm": 51, "650 nm": 50}, "permittivity_at_633_nm": {"ε1": 17, "ε2": 22}, "interband_ε2": {"0.5 eV": 26, "0.75 eV": 15, "1 eV": 10, "1.25 eV": 11, "1.5 eV": 21, "2 eV": 23, "3 eV": 17, "5 eV": 11}, "colour_CIELAB": {"L*": 80, "a*": -4, "b*": -6, "C*": 7}, "sunlight_absorbed_by_an_opaque_piece_percent": 45, "daylight_through_a_10_nm_film_percent": 13, "width_of_hyperbolic_range_eV": 0.0, "absorption_of_a_small_sphere_in_water_um2_per_um3": {"400 to 700 nm": 9.0, "700 to 1350 nm": 5.6}, "mean_interband_ε2_from_800_to_2500_nm": 15}, "structure": {"cell": {"a": 5.8, "b": 11.611, "c": 4.083}, "sites": [["Y", "4g", 0.2445, 0.1243, 0], ["Pd", "2b", 0, 0, 0.5], ["Pt", "2d", 0, 0.5, 0.5], ["Pt", "4g", 0.2427, 0.3741, 0], ["Pt", "4h", 0.008, 0.7503, 0.5]], "relaxed_in": "r²SCAN", "starting_structure": "a calculated one from the Alexandria database"}, "ground_state": {"method": "r²SCAN", "program": "dft", "energy_above_hull_meV_per_atom": 1, "magnetic_order": "none"}, "notes_on_the_results": {"notes": ["The free electrons' plasma energy is 4.31 eV (4.5 along a, 4.3 along b and 4.1 along c). The mean ε₁ first rises through zero at 1.05 eV, but with an ε₂ of 11 that is too damped to count as a plasmon. The lowest zero that is sharp, or has little loss, is the plasmon at 12.86 eV.", "Up to 8 eV, the mean ε₂ of the transitions between bands has local peaks of 38 at 2.4 eV and 13 at 4.7 eV. It is already over 1 at 0.3 eV, the lowest energy that is looked at, so no onset is given. A clear window, in which it stays under 1 just above the plasmon, is looked for only where the plasmon lies under 5 eV.", "At 633 nm, depending on the polarisation, it reflects 51% along a, 52% along b and 49% along c, a contrast of 2 points by the unrounded values.", "Between 0.5 and 5 eV, a small sphere of it in water absorbs with its most prominent peak at 4.14 eV, where its cross-section for each volume is 48 μm² per μm³ and ε is −1.7 + 8.3i for the polarisation that absorbs most. The sphere's plasmon needs ε₁ near −3.5 and a small ε₂.", "From 4.20 eV to 4.27 eV, ε₁ is negative for one polarisation and positive for another. But to count as hyperbolic it has to be larger in size than ε₂ in both, and no such range is 0.05 eV wide. Within that stretch it comes nearest at 4.24 eV, where ε is 0.51 + 8.6i along a, 0.29 + 8.5i along b and −0.51 + 8.1i along c."]}, "run_times": {"this_property": ["r²SCAN single point with independent-particle optics (16 atoms, 216 k-points, 294 bands, k·p interpolation between the k-points): 7.8 min on 4 vCPUs (Intel Xeon)."]}}